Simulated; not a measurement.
{"formula": "HfNb3(PO4)6", "space_group": "R3", "property": "relaxed structure and formation energy", "method": {"name": "r²SCAN", "program": "dft", "known_error": "On oxides and halides in our tests, it missed measured formation enthalpies by 0.07 eV per atom and volumes by 1% on average. Its competing phases and elements may have used one too. Put on one zero, their energies agreed within 0.13 meV per atom in nine of ten, but about one magnetic run in fifty ended in another state."}, "notes": ["A learned potential took the relaxation's first steps, and DFT finished it. No distortion of lower symmetry was looked for, except any that an order of spins or orbitals brings, so the crystal may be unstable against one.", "The values with spin–orbit coupling rest on a further run, with no atom moved and the spins started along c. All the others leave it out.", "The hull is built from a list of measured and predicted phases of these elements, in the same method. Most of those were relaxed by a learned potential and then loosely by DFT, which in a few left the potential's cell as it was.", "In our tests the cohesive energies of 22 transition metals missed by 0.4 eV per atom on average, and a compound carries its elements' errors in proportion.", "A label such as Nb1 counts that element's sites, in the structure's order.", "The formation energy is relative to hcp Hf, bcc Nb, black P (measured enthalpies usually start from red P or else from white P, which lies higher) and O₂ molecules.", "Our list of phases has no other structure of this formula, so none was compared.", "r²SCAN can choose the wrong magnetic order, or give one to a crystal that really has none."], "caution": "Some of these results are doubtful; see the notes after them.", "values": {"formation_energy_eV_per_atom": -2.706, "energy_above_hull_meV_per_atom": 0, "cohesive_energy_eV_per_atom": 6.06, "band_gap_eV": 0.13, "gap_is_direct": true, "least_direct_gap_eV": 0.13, "density_g_per_cm3": 3.45, "volume_Å3_per_atom": 14.55, "magnetic_order": "ferromagnetic", "kind_of_order_is_decided_in_this_method": true, "net_moment_μB_per_formula_unit": 1.0, "formation_energy_with_spin_orbit_eV_per_atom": -2.706, "band_gap_with_spin_orbit_eV": 0.12, "dimensions_of_bonding": 3, "is_polar": true, "nearest_neighbours_Å": {"P–O": 1.51, "Nb–O": 1.95, "Hf–O": 2.04}, "neighbours": {"Hf": "6 O (3 at 2.04 and 3 at 2.07 Å) [HfO₆ octahedron]", "Nb1 and Nb2": "6 O at 1.95 to 1.98 Å [NbO₆ octahedron]", "Nb3": "6 O (3 at 2.01 and 3 at 2.03 Å) [NbO₆ octahedron]", "P1 and P2": "4 O at 1.51 to 1.55 Å", "O1, O2, O4, O5, O7 and O8": "1 P at 1.52 to 1.55 Å and 1 Nb at 1.95 to 2.03 Å (P–O–Nb 152 to 160°)", "O3 and O6": "1 P at 1.51 Å and 1 Hf at 2.04 to 2.07 Å (P–O–Hf 152 to 153°)"}, "lowest_mixture_of_other_formulas": [{"formula": "Nb2(PO4)3", "space_group": "R-3c", "share_of_atoms": 0.5, "formation_energy_eV_per_atom": -2.595, "structure_is_from": "the Materials Project"}, {"formula": "HfNb(PO4)3", "space_group": "R3c", "share_of_atoms": 0.5, "formation_energy_eV_per_atom": -2.815, "structure_is_from": "the Materials Project"}], "energy_above_that_mixture_meV_per_atom": -1}, "structure": {"cell": {"a": 8.774, "c": 22.265}, "sites": [["Hf", "3a", 0, 0, -0.0001], ["Nb", "3a", 0, 0, 0.2179], ["Nb", "3a", 0, 0, 0.5012], ["Nb", "3a", 0, 0, 0.718], ["P", "9b", 0.0495, 0.3839, 0.776], ["P", "9b", 0.0546, 0.6725, 0.2767], ["O", "9b", 0.0097, 0.8231, 0.5539], ["O", "9b", 0.0253, 0.8305, 0.2674], ["O", "9b", 0.0419, 0.207, 0.0549], ["O", "9b", 0.0408, 0.207, 0.7683], ["O", "9b", 0.1555, 0.472, 0.1196], ["O", "9b", 0.161, 0.7059, 0.6165], ["O", "9b", 0.161, 0.4747, 0.8322], ["O", "9b", 0.1688, 0.7092, 0.3323]], "relaxed_in": "r²SCAN", "before_relaxation": {"source": "a guess, made by putting other elements into another crystal's structure, and relaxing or resizing it with learned potentials", "space_group": "R3", "cell": {"a": 8.746, "c": 22.332}, "sites": [["Hf", "3a", 0, 0, 0], ["Nb", "3a", 0, 0, 0.2182], ["Nb", "3a", 0, 0, 0.5005], ["Nb", "3a", 0, 0, 0.718], ["P", "9b", 0.0517, 0.3839, 0.7764], ["P", "9b", 0.0577, 0.6735, 0.2763], ["O", "9b", 0.0151, 0.827, 0.5535], ["O", "9b", 0.0343, 0.8353, 0.2675], ["O", "9b", 0.0396, 0.2062, 0.0553], ["O", "9b", 0.0409, 0.2041, 0.7668], ["O", "9b", 0.1529, 0.47, 0.12], ["O", "9b", 0.1575, 0.7035, 0.6175], ["O", "9b", 0.1646, 0.4689, 0.8322], ["O", "9b", 0.1764, 0.7098, 0.3311]]}}, "notes_on_the_results": {"notes": ["Through its 6 O, Hf shares corners with 6 P. Through its 6 O, each Nb shares corners with 6 P. Through its 4 O, each P shares corners with 1 Hf and 3 Nb.", "The relaxed crystal is itself among the listed phases, one built by analogy with a form of TiNb₃P₆O₂₄.", "The band gap is direct, at a point near k = (0.29, −0.16, 0.06). Both edges of the gap belong to the majority spin. The conduction bands are as low at a point near k = (0.33, −0.22, 0.39), to within 0.01 eV. Here k is in the reciprocal axes of the conventional cell.", "Spin–orbit coupling changes the gap by at most a third, and on average narrows the direct gaps by under a third of the least one, so the bands are taken not to be inverted by it.", "Without a U, the gap in r²SCAN of a compound with moments on an open d shell can be several times too narrow."]}, "run_times": {"relaxation_and_ground_state": ["The learned potential PET-MAD, first guess at the structure, which DFT may not use (34 atoms): 15 s on 4 vCPUs (AMD EPYC).", "r²SCAN single point, 12 runs: from 11 s (34 atoms, 50 k-points, light settings) to 1.8 min (68 atoms, 32 k-points, spin-polarised, light settings) on 16 vCPUs (AMD EPYC), summing to 9.7 min.", "r²SCAN relaxation, 3 runs (34 atoms): from 24 s (98 k-points, 2 steps) to 2.3 min (98 k-points, spin-polarised, 12 steps) on 16 vCPUs (AMD EPYC), summing to 3.2 min.", "r²SCAN single point with band energies, 3 runs (34 atoms, spin-polarised): from 29 s (3×3×3 k-mesh, bands at 14 k-points) to 79 s (98 k-points, bands at 42 k-points) on 16 vCPUs (AMD EPYC), summing to 3.0 min.", "r²SCAN+SOC single point with band energies, 2 runs (34 atoms, 3×3×3 k-mesh): 5.5 min (bands at 14 k-points) and 67 min (with a search for the band edges over many further k-points) on 16 vCPUs (AMD EPYC).", "Together these used 24 vCPU-hours."]}}